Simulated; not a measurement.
{"property": "core-level binding energies and their shifts (XPS)", "surface": "hydroxylated monoclinic HfO₂(001), with 7.6 bridging OH per nm²", "species": "B2H6 (diborane), after a reaction on the surface. 1 of its B is bonded to 1 O of the surface; 1 of its H is bonded to 1 Hf of the surface. It has rearranged. Within the adsorbate 1 B–H bond opened.", "structure_from": "r²SCAN+rVV10 in our DFT code relaxed it, after a search with a learned potential. That search was for the whole adsorbate and met this product on the way, so other products may lie lower, and the barrier to it wasn't calculated. In that functional it lies at -1.09 eV from the clean slab and the free adsorbate.", "series": ["Core levels of the products of the adsorption of B2H6 on hydroxylated HfO₂, changing its form and face", "Core levels of the products of the adsorption of B2H6 on monoclinic HfO₂(001), changing how the surface is ended"], "slab": "The slab was cut from the bulk crystal, with 4 trilayers, of which the lowest is held. Water was split on it, at places that were sought with the learned potential PET-MAD and ranked in r²SCAN+rVV10. Its back has the same ending, which is held too. Here its cell has 22 H, 72 O, 32 Hf and 2 B in all, on 1.06 nm², which makes 0.95 of the added species per nm².", "definition": "A binding energy is the energy that takes one electron out of that atom's core shell, with the other electrons relaxed and the nuclei held, as in the main line of an X-ray photoelectron spectrum (XPS). It counts from the clean face's vacuum level, with the substrate's own lines held where they are on the clean face, as spectra are aligned in practice. A measured spectrum counts from the sample's Fermi level, and so lies several eV lower, so it's the distances between the lines here, the substrate's included, that compare with one. A shift is this line less the other, so that a positive one is a higher binding energy. Its initial-state part is the change in the depth of the shell's Kohn–Sham level without a hole, and its final-state part is the rest, which is negative where the hole is better screened. Satellites, multiplets and vibrations are left out.", "method": "Plane-wave PAW DFT in VASP 6.6.1, in r²SCAN, HSE06 and PBEsol, all on that one structure, with a cutoff of 450 eV, real-space projectors, Gaussian smearing of 0.05 eV, the Γ point, and the Coulomb kernel cut off across the vacuum. The PAW files are H, O, Hf_sv_GW and B. Each energy is the difference of two self-consistent total energies, with and without the hole (ΔSCF). The hole is spherical and has no spin, and the rest of the core is frozen. The runs have no spin. The electron leaves the slab. Our own classical correction turns the thin slab, with a hole in every cell, into a thick solid with one hole. It treats the hole as a charge in a layered dielectric (after Komsa and Pasquarello, Phys. Rev. Lett. 110, 095505, 2013), whose permittivity is the slab's own answer to a field in r²SCAN. With a hole the bands' fillings are held, with few or no empty bands, so VASP's warnings of too few bands and of their order are expected. The energy is minimised until a step gains under 3 meV, or for at most 16 steps (twice, if those still gain over 30), in PBEsol from the ground state's orbitals, and then in each other functional from the last one's. That aims at the state which grows out of the ground state, though where the hole pulls an empty level down, electrons can drift into it. Charges are Bader's, from critic2, and count the hole's own. They're only a rough guide to a shift, since a hole makes its atom's basin swell, and the border between two atoms of one element moves easily. So a species' gain of Bader electrons overstates what the hole draws from the slab, most of all where its atom is bonded to the surface. A bond here is a distance within about 0.4 Å of the sum of two covalent radii.", "scale": "The calculation gives only differences, so each functional is made to match one measured line of each element, which no shift depends on: B 1s at 199.98 eV in BCl3 gas (as given by Beach, 1985); O 1s at 539.9 eV in H2O gas (as given by Ozaki et al., 2016); Hf 4f7/2 at 14.2 eV from the Fermi level in hafnium (as given by the X-Ray Data Booklet), with HSE06 made to match r²SCAN on HfCl4 gas instead. ", "known_errors": "Our lab check was on OH, water and small molecules on oxides, half of them on TiO₂. r²SCAN missed 14 measured shifts between two lines of one element in one sample by 0.30 eV on average, or 11% of their mean size (HSE06 by 0.31 eV and PBEsol by 0.29 eV), and by 1.1 at most, and had the right sign in 14 of the 14 of 0.2 eV or more. It missed 4 distances between lines of unlike elements by 0.34 eV on average, or 0.16% (HSE06 by 0.26 eV and PBEsol by 0.53 eV), and by 0.5 at most. That met our own marks. It had no case like this one, with such a species on this sort of substrate, so these values' errors may be larger. A transition metal's own line in a compound is less sure: r²SCAN missed 6 measured shifts of Ti, Cr, Fe and Co between gases by 0.45 eV on average, or 18% (HSE06 by 0.30 eV). The scale of Hf is set in a metallic crystal, and carries over to other materials less well. On such scales r²SCAN's binding energies of gases were off from measurements by -0.1 to +0.1 eV for Sn, -1.2 to -0.3 eV for Ti, -1.1 to -0.3 eV for Cr, +0.3 to +0.4 eV for Fe and +0.2 to +0.9 eV for Co (at most 0.3%), and no other element was tested. A distance between such a line and another element's has that error too, and shifts between like compounds should be surer. On the molecules by which we chose the PAW files, r²SCAN's shifts differed on average from those of all-electron PySCF, whose whole core relaxes, by 0.10 eV for B (3%; 5 molecules; 0.12 eV in the final-state part alone), 0.03 eV for O (2%; 8 molecules; 0.05 eV in the final-state part alone) and 0.04 eV for Hf (2%; 3 molecules; 0.25 eV in the final-state part alone). In tests on a few insulators and semiconductors, a line moved by 0.03 eV on average and 0.16 at most with the holes twice as far apart, at the same coverage (21 holes, in PBEsol); by 0.03 eV on average and 0.10 at most with a thicker slab (9 holes, in PBEsol); by 0.01 eV on average and 0.08 at most with a finer k-mesh (15 holes, in PBEsol); by 0.03 eV on average and 0.13 at most with a cutoff of 600 eV and exact projectors (9 holes, in r²SCAN). Between our thin slabs of one compound, the distance of the substrate's own lines from each other varies by up to about 0.4 eV (0.7 in SrTiO₃). No shift of a surface species from a free molecule was checked against measurements, and such a one also has the error of the face's vacuum level. The lines are for this coverage, and include the field of the species in the other cells. In three PBEsol tests outside metals, a quarter of the coverage moved a line by 0.14 to 0.37 eV, or 14 to 27% of the species' change to the vacuum level. A line also depends on its structure: bonds 0.02 Å shorter moved one molecule's Hf 4f by 0.22 eV.", "substrate": {"about": "Its own lines are of a hole on one atom near the clean slab's middle, which is only 5 Å under its outermost atoms, moved by their initial-state shifts to the mean of that element's atoms there.", "binding_energy_eV": {"Hf 4f7/2": {"r²SCAN": 21.39, "HSE06": 21.39, "PBEsol": 21.0}, "O 1s": {"r²SCAN": 535.3, "HSE06": 535.31, "PBEsol": 535.4}}, "standard_deviation_of_those_atoms'_levels_in_r²SCAN_eV": {"Hf": 0.03, "O": 0.16}, "electronic_permittivity_in_the_slab's_middle_in_r²SCAN": 4.3, "change_of_the_vacuum_level_from_the_clean_face's_in_r²SCAN_eV": 0.5}, "lines": [{"line": "B 1s", "atom": "B1", "which_is": "B in B2H6, bonded to 3 H, and to O of the surface", "atoms_like_it_with_itself": 1, "bond_lengths_ang": {"H": [1.2, 1.22, 1.35], "surface O": [1.46]}, "height_over_the_clean_face's_outermost_heavy_atom_ang": 1.2, "binding_energy_eV": {"r²SCAN": 194.94, "HSE06": 194.83, "PBEsol": 195.08}, "shifts": [{"from": "free B2H6's B bonded to 4 H and B", "eV": {"r²SCAN": -1.86, "HSE06": -1.81, "PBEsol": -1.92}, "initial-state_part_in_r²SCAN_eV": -0.1, "final-state_part_in_r²SCAN_eV": -1.76}], "in_r²SCAN": {"bader_charge_without_and_with_the_hole_e": [1.96, 0.58], "species'_gain_of_bader_electrons_with_the_hole": 0.43, "correction_for_the_hole's_images_already_included_eV": 3.33}}, {"line": "B 1s", "atom": "B2", "which_is": "B in B2H6, bonded to 4 H", "atoms_like_it_with_itself": 1, "bond_lengths_ang": {"H": [1.2, 1.2, 1.23, 1.29]}, "height_over_the_clean_face's_outermost_heavy_atom_ang": 1.8, "binding_energy_eV": {"r²SCAN": 193.6, "HSE06": 193.49, "PBEsol": 193.81}, "shifts": [{"from": "free B2H6's B bonded to 4 H and B", "eV": {"r²SCAN": -3.2, "HSE06": -3.15, "PBEsol": -3.2}, "initial-state_part_in_r²SCAN_eV": -1.21, "final-state_part_in_r²SCAN_eV": -1.99}], "in_r²SCAN": {"bader_charge_without_and_with_the_hole_e": [1.8, -0.01], "species'_gain_of_bader_electrons_with_the_hole": 0.18, "correction_for_the_hole's_images_already_included_eV": 3.4}}, {"line": "O 1s", "atom": "O3", "which_is": "surface O bonded to 2 Hf, and to B of the species", "atoms_like_it_with_itself": 1, "bond_lengths_ang": {"Hf": [2.06, 2.1], "species B": [1.46]}, "height_over_the_clean_face's_outermost_heavy_atom_ang": -0.2, "binding_energy_eV": {"r²SCAN": 536.13, "HSE06": 536.14, "PBEsol": 536.22}, "shifts": [{"from": "the substrate's own line", "eV": {"r²SCAN": 0.83, "HSE06": 0.83, "PBEsol": 0.81}, "initial-state_part_in_r²SCAN_eV": 0.22, "final-state_part_in_r²SCAN_eV": 0.61}], "in_r²SCAN": {"bader_charge_without_and_with_the_hole_e": [-1.43, -0.86], "correction_for_the_hole's_images_already_included_eV": 3.11}}, {"line": "Hf 4f7/2", "atom": "Hf4", "which_is": "surface Hf bonded to 6 O and H", "atoms_like_it_with_itself": 1, "bond_lengths_ang": {"O": [2.05, 2.06, 2.08, 2.12, 2.13, 2.22], "H": [2.14]}, "height_over_the_clean_face's_outermost_heavy_atom_ang": -1.1, "binding_energy_eV": {"r²SCAN": 21.66, "HSE06": 21.68, "PBEsol": 21.25}, "shifts": [{"from": "the substrate's own line", "eV": {"r²SCAN": 0.27, "HSE06": 0.29, "PBEsol": 0.25}, "initial-state_part_in_r²SCAN_eV": 0.12, "final-state_part_in_r²SCAN_eV": 0.15}], "in_r²SCAN": {"bader_charge_without_and_with_the_hole_e": [2.63, 2.76], "correction_for_the_hole's_images_already_included_eV": 3.01}}], "agreement_of_the_functionals": {"shifts_whose_sign_they_agree_on": 4, "shifts_whose_sign_they_disagree_on": 0, "their_mean_span": "0.06 eV, or 4% of the shifts' mean size"}, "clean_face's_top_atoms'_binding_energies_in_r²SCAN_eV": ["O bonded to H and 2 Hf, 0.0 Å deep: 536.45", "Hf bonded to 6 O, 1.2 Å deep: 21.38", "Hf bonded to 7 O, 1.5 Å deep: 21.54", "O bonded to 2 Hf, 0.3 Å deep: 534.67", "O bonded to 3 Hf, 1.7 Å deep: 535.20", "O bonded to 4 Hf, 2.8 Å deep: 535.68", "O bonded to H and 2 Hf, 0.7 Å deep: 536.60"], "structure": {"about": "In Å, with z along the outward normal. The atoms with lines are numbered, and the rest of the species and the slab's nearest atoms follow.", "cell_ang": [[10.179, 0.0, 0.0], [0.0, 10.368, 0.0], [0.0, 0.0, 24.0]], "atoms": ["B1 0.00 0.00 0.00", "B2 2.20 0.00 0.63", "O3 0.34 0.00 -1.42", "Hf4 1.88 -1.05 -2.31", "H 2.28 1.20 0.61", "H 2.70 -0.52 1.59", "H 2.65 -0.50 -0.40", "H -0.72 -0.93 0.33", "H 1.00 -0.46 0.78", "H -0.38 1.06 0.43", "H 1.45 2.05 -0.55", "H -1.00 -1.78 -1.09", "O 3.10 0.49 -2.91", "O 1.32 -2.48 -3.71", "Hf -0.26 1.56 -2.69", "O 3.68 -2.10 -1.94", "O 0.98 -2.60 -1.16", "H 4.24 -1.58 -1.33", "O 0.80 0.03 -3.93", "O -1.48 -2.16 -1.85", "O 1.07 2.52 -1.31", "H 1.44 -3.19 -0.57", "O -1.99 0.49 -2.92", "O 5.61 0.04 -1.46", "O -1.40 3.15 -1.84", "H -0.77 3.76 -1.41", "Hf -0.20 -3.71 -2.65", "Hf 2.39 1.13 -4.89", "O 3.70 3.15 -1.85", "H 6.62 1.96 -0.65", "Hf 0.18 -1.49 -5.33"]}, "run_times": ["the ground state of a slab in VASP, in PBEsol and then r²SCAN and then HSE06, with its answer to a field (128 atoms): 1,535 s on 16 vCPUs (AMD EPYC).", "a core hole of a slab in VASP, in PBEsol and then r²SCAN and then HSE06, 4 runs (128 atoms): 1,084 to 1,683 s each on 16 vCPUs (AMD EPYC, Intel Xeon)."]}